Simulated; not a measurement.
{"formula": "BaMgSnAs2", "space_group": "Cmc2_1", "property": "relaxed structure and formation energy", "method": {"name": "r²SCAN+rVV10", "program": "dft"}, "notes": ["The values with spin–orbit coupling rest on a further run, with no atom moved. All the others leave it out.", "The hull is built from a list of measured and predicted phases of these elements, in the same method. Most of those were relaxed by a learned potential and then loosely by DFT, which in a few left the potential's cell as it was.", "A label such as As1 counts that element's sites, in the structure's order.", "Our list of phases has no other structure of this formula, so none was compared."], "caution": "Some of these results are doubtful; see the notes after them.", "values": {"formation_energy_eV_per_atom": -0.849, "energy_above_hull_meV_per_atom": 59, "cohesive_energy_eV_per_atom": 3.57, "band_gap_eV": 0.95, "gap_is_direct": false, "least_direct_gap_eV": 1.3, "density_g_per_cm3": 4.78, "volume_Å3_per_atom": 29.92, "magnetic_order": "none", "formation_energy_with_spin_orbit_eV_per_atom": -0.848, "band_gap_with_spin_orbit_eV": 0.93, "least_direct_gap_with_spin_orbit_eV": 1.26, "dimensions_of_bonding": 3, "is_polar": true, "nearest_neighbours_Å": {"Mg–As": 2.63, "Sn–As": 2.74, "Ba–As": 3.27}, "neighbours": {"Ba": "5 As (2 at 3.27, 2 at 3.30 and 1 at 3.31 Å) [distorted BaAs₅ square pyramid]", "Mg": "4 As (1 at 2.63 and 3 at 2.64 Å) [MgAs₄ tetrahedron, angles 102 to 122°]", "Sn": "3 As (1 at 2.74 and 2 at 2.79 Å) [SnAs₃ trigonal pyramid]", "As1": "2 Mg at 2.64 Å, 1 Sn at 2.74 Å and 3 Ba (2 at 3.27 and 1 at 3.31 Å)", "As2": "2 Mg at 2.63 and 2.64 Å, 2 Sn at 2.79 Å and 2 Ba at 3.30 Å"}, "shortest_distances_of_other_pairs_Å": {"Mg–Sn": 3.5, "Ba–Sn": 3.71, "Ba–Mg": 3.92}, "lowest_mixture_of_other_formulas": [{"formula": "BaMg2As2", "space_group": "P-3m1", "share_of_atoms": 0.5, "formation_energy_eV_per_atom": -1.154, "structure_is_from": "the Materials Project"}, {"formula": "BaSn2As2", "space_group": "R-3m", "share_of_atoms": 0.5, "formation_energy_eV_per_atom": -0.662, "structure_is_by_analogy": true}], "energy_above_that_mixture_meV_per_atom": 59}, "structure": {"cell": {"a": 4.304, "b": 15.207, "c": 9.142}, "sites": [["Ba", "4a", 0, 0.18, 0], ["Mg", "4a", 0, 0.4167, 0.18], ["Sn", "4a", 0, 0.0912, 0.378], ["As", "4a", 0, 0.1809, 0.6379], ["As", "4a", 0, 0.4819, 0.4474]], "relaxed_in": "r²SCAN+rVV10", "before_relaxation": {"source": "a calculated one from the Open Quantum Materials Database", "space_group": "Cmc2_1", "cell": {"a": 4.563, "b": 17.227, "c": 7.343}, "sites": [["Ba", "4a", 0, 0.1892, 0], ["Mg", "4a", 0, 0.4053, 0.1086], ["Sn", "4a", 0, 0.0266, 0.3023], ["As", "4a", 0, 0.1685, 0.5122], ["As", "4a", 0, 0.4509, 0.465]]}}, "notes_on_the_results": {"notes": ["DFT reaches this structure both by itself and after a learned potential has taken the relaxation's first steps. No distortion of lower symmetry was looked for, except any that an order of spins or orbitals brings, so the crystal may be unstable against one.", "The crystal's relaxation moved far from the starting structure.", "Through its 5 As, Ba shares edges with 2 Ba, 3 Mg and 1 Sn, and corners with 4 Ba (Ba–As–Ba 113°), 4 Mg and 5 Sn. Through its 4 As, Mg shares edges with 3 Ba and 2 Sn, and corners with 4 Ba, 4 Mg (Mg–As–Mg 109 to 166°) and 2 Sn. Through its 3 As, Sn shares edges with 1 Ba and 2 Mg, and corners with 5 Ba, 2 Mg and 2 Sn (Sn–As–Sn 101°).", "The formation energy is relative to bcc Ba, hcp Mg, grey Sn and grey As.", "No moments survive from a start with parallel spins.", "The band gap is indirect, from a point near k = (0, 0, 0.4) to the zone-boundary point k = (0, 1, 0). The least direct gap lies at a point near k = (0, 0.41, 0.28). Here k is in the reciprocal axes of the conventional cell.", "At its size, the gap in r²SCAN+rVV10 is typically 20 to 40% too narrow, by our tests, and can be under half the real one."], "on_the_method": {"known_error": "On compounds with a large volume per atom in our tests, it missed measured formation enthalpies by 0.06 eV per atom and volumes by 1.7% on average. Its competing phases and elements may have used any of our builds. Put on one zero, their energies agreed within 0.13 meV per atom in nine of ten, but about one magnetic run in fifty ended in another state."}}, "run_times": {"relaxation_and_ground_state": ["The learned potential PET-MAD, first guess at the structure, which DFT may not use (10 atoms): 17 s on 4 vCPUs (AMD EPYC).", "r²SCAN+rVV10 single point, 4 runs (10 atoms): from 11 s (48 k-points) to 23 s (36 k-points, spin-polarised) on 4 vCPUs (AMD EPYC), summing to 75 s.", "r²SCAN+rVV10 relaxation, 2 runs (10 atoms): 7 s (48 k-points, 2 steps) and 14 s (80 k-points, 7 steps) on 16 vCPUs (AMD EPYC).", "r²SCAN+rVV10 relaxation (10 atoms, 48 k-points, 11 steps): 55 s on 4 vCPUs (AMD EPYC).", "r²SCAN+rVV10 single point with band energies, 2 runs (10 atoms, 80 k-points): 10 s (bands at 40 k-points) and 17 s (bands at 98 k-points) on 16 vCPUs (AMD EPYC).", "r²SCAN+rVV10 single point with band energies, 4 runs (10 atoms, 80 k-points): from 18 s (bands at 5 k-points) to 22 s (bands at 16 k-points) on 4 vCPUs (AMD EPYC), summing to 81 s.", "r²SCAN+rVV10+SOC single point with band energies (10 atoms, 48 k-points, bands at 14 k-points): 16 s on 16 vCPUs (AMD EPYC).", "Together these used 32 vCPU-minutes."]}}